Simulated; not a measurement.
{"formula": "LaYO3", "space_group": "Pnma", "property": "point defect", "of": {"defect": "Zr on Y's site"}, "method": {"name": "r²SCAN supercell at one k-point, searched from several starting structures in PBEsol, corrected for its size, and set against HSE06's band edges, with the energies of the states that are stable or nearly so from a larger supercell of 200 atoms", "program": "VASP 6.6.1, with our DFT code for the band edges and the permittivity, and pydefect 0.10.1 for the correction", "known_error": "Twenty donors' levels were 0.15 eV from measured ones on average, but the seven deeper than 0.1 eV were 0.4 off and the worst 1.4; formation energies were 0.5 eV off for Schottky and Frenkel pairs, nearly all in halides, and a like calculation of neutral oxygen vacancies was 0.8 eV off; those tests had no larger supercell."}, "notes": ["Charges from +1 to −3 were calculated, in a supercell of 80 atoms whose images lie 11.8 Å apart. There, at one mean-value k-point, away from Γ, VASP relaxed 30 defect structures with PBEsol, and then, with r²SCAN, the best at each charge that the defect held. A relaxation stops, often at its first step in the second functional, once it is predicted to gain under 4 meV more in the first or 8 meV in the second, and that gain is counted. One that runs out of steps may have up to 50 meV left. The size correction (after Kumagai and Oba) uses a static permittivity of 29 to 58 by axis.", "Each charge's spin was chosen at a k-point that splits degenerate levels, and in PBEsol unless another came close there, so a higher one may be the true one. Only the nearest neighbours are listed, so longer bonds may be left out. HSE06 often makes so wide a gap too narrow, by a few tenths of an eV or, in the widest, by over 2 eV, so levels may lie further from one edge or both than is given, and one just inside the true gap may be missed. The edges' error also passes into the formation energies of charged states, and of those with a shallow or localised carrier.", "The remaining notes are on the crystal's structure and ground state.", "The gap in r²SCAN is typically 20 to 30% too narrow, by our tests."], "values": {"host_band_gap_eV": 6.31, "stable_charges": [1, 0, -2, -3], "further_charges_may_be_stable": true, "transition_levels": [{"charges": "+1/0", "above_valence_band_eV": 5.26, "below_conduction_band_eV": 1.05}, {"charges": "0/-2", "above_valence_band_eV": 5.43, "below_conduction_band_eV": 0.88}, {"charges": "-2/-3", "above_valence_band_eV": 5.56, "below_conduction_band_eV": 0.75}], "formation_energy_with_fermi_level_at_valence_band_top_eV": {"+1": -4.41, "0": 0.86, "-1": 6.3, "-2": 11.72, "-3": 17.29}, "formation_energy_with_fermi_level_in_mid_gap_eV": -1.25, "growth_for_these_energies": {"favours_the_defect": "most", "chemical_potentials_from_elements_at_0_K_eV": {"Zr": -0.09, "Y": -0.98}, "in_equilibrium_with": ["the phases into which the crystal would decompose, in its place", "solid La₂O₃ from the Materials Project", "solid Y₂O₃ from the Materials Project", "solid Zr₃O from the Materials Project", "solid La₂Zr₂O₇ from the Materials Project"]}, "unpaired_electrons": {"+1": 0, "0": 1, "-2": 1, "-3": null}, "capture_of_a_carrier": {"charge_before": 0, "captures": "hole", "zero_phonon_line_eV": 5.26, "relaxation_energy_eV": 0.95, "mean_phonon_energy_meV": 65, "huang_rhys_factor": 14.7, "classical_barrier_to_nonradiative_capture_eV": 4.91, "emission_peak_if_radiative_eV": 4.31, "emission_width_at_300_K_eV": 0.63}}, "structure": {"cell": {"a": 6.089, "b": 8.526, "c": 5.884}, "sites": [["La", "4c", 0.049, 0.25, 0.4843], ["Y", "4a", 0, 0, 0], ["O", "4c", 0.4405, 0.25, 0.6296], ["O", "8d", 0.1937, 0.569, 0.692]], "relaxed_in": "r²SCAN", "starting_structure": "a calculated one from the Materials Project"}, "ground_state": {"method": "r²SCAN", "program": "our DFT code", "energy_above_hull_meV_per_atom": 16, "magnetic_order": "none"}, "notes_on_the_results": {"notes": ["Aligned by the mean electrostatic potential, HSE06's valence-band top lies 0.73 eV below r²SCAN's, and its conduction-band bottom 0.56 eV above r²SCAN's, whose gap is 5.02 eV with the supercell's settings. Unless it is said below, a deep level stays put while those edges move, so its depth changes by that edge's shift.", "With r²SCAN, VASP also relaxed the states that are stable or nearly so in a larger supercell, of 200 atoms whose images lie 15.8 Å apart, and corrected them likewise. That changed their energies by −0.06 eV at +1, −0.07 eV at 0, −0.05 eV at −1, +0.07 eV at −2 and +0.04 eV at −3. The results include those changes, while the structures, the relaxation that follows a capture and any other state's energy are the first cell's. Counting from the valence-band top, the first cell alone gave (+1/0) at 5.27 eV; (0/−2) at 5.37 eV; (−2/−3) at 5.59 eV.", "The level (0/−2) takes more than one electron at once, but there the charge −1 lies 0.01 eV higher, so near that a negative U isn't shown.", "At a charge of +1, it has 6 O at 2.09 to 2.15 Å, where Y had 6 O at 2.24 to 2.29 Å. At a charge of 0, with one unpaired electron and 61% of the atoms' spin on one Zr, it has 6 O at 2.16 to 2.23 Å, where Y had 6 O at 2.24 to 2.29 Å. At a charge of −2, with one unpaired electron and 61% of the atoms' spin on one Zr and one La, it has 6 O at 2.19 to 2.52 Å, where Y had 6 O at 2.24 to 2.29 Å, and lies 0.4 Å off the site, and one O atom has moved 1.1 Å off its site. At a charge of −3, it has 6 O at 2.19 to 2.59 Å, where Y had 6 O at 2.24 to 2.29 Å, and lies 0.4 Å off the site, and one O atom has moved 1.2 Å off its site.", "These energies put the crystal 16 meV per atom above its competing phases of other formulas, which is within the functional's error, so it is taken as level with them, which narrows the chemical potentials' range or fixes them.", "At a charge of 0 the defect can capture a hole from the valence-band top, which frees 5.26 eV. The atoms then move, by 2.5 amu^½ Å in mass-weighted distance, and give 0.95 eV to phonons, so the emission peaks at 4.31 eV. Of that relaxation, 0.37 eV is the correction for the cell's size, mostly for the ions' polarisation beyond it. The motion and its forces are only those within the cell. By the forces that set off that motion, the phonons' mean energy is 65 meV, and so the Huang–Rhys factor is 15. That makes the band 0.58 eV wide at half its height in the cold, and 0.63 eV at 300 K. The two states' parabolas cross 4.9 eV up, which is the classical barrier to capture without light. Any error in HSE06's gap passes into these energies. Stiff modes rule the phonons' mean energy, so the Huang–Rhys factor is a lower bound. The hole is taken from its band's edge, though by this method it first traps itself in this crystal, by 0.43 eV, which would lower the zero-phonon line by as much. In our tests in GaN, this method's emission peaks were 0.15 to 0.9 eV too low.", "Where Zr has a partly filled d or f shell, its levels are less sure, since r²SCAN misplaces such a shell. The spin isn't settled, since in the first supercell, with two unpaired electrons the charge of −3 lies only about 0.02 eV higher than with none. Much of the conduction-band bottom lies on La, whose 4f levels r²SCAN misplaces, so the defect's levels are less sure than usual.", "O₂ is taken as no richer than at 1000 K and 1 bar, and all else is at 0 K. With the Fermi level less than 4.41 eV above the valence-band top, or less than 0.55 eV below the conduction-band bottom, its energy is below zero, so it would form until it had pushed the Fermi level back."]}, "run_times": {"this_property": ["Our DFT code, r²SCAN single point (20 atoms, 36 k-points): 6 s on 4 vCPUs (AMD EPYC 9R45).", "Our DFT code, HSE06 single point with band energies (20 atoms, 24 k-points, bands at 8 k-points): 1.9 min on 16 vCPUs (AMD EPYC).", "Our DFT code, r²SCAN single point with band energies (20 atoms, 64 k-points, bands at 4 k-points): 11 s on 4 vCPUs (AMD EPYC).", "Our DFT code, r²SCAN DFPT Γ-point phonons, permittivity and Born charges with their ground state (20 atoms, 36 k-points, further k-points of its own for the field's response): 5 s on one H100 GPU.", "pydefect, finite-size charge corrections, 39 runs: 2 to 3 s each on 4 vCPUs, summing to 93 s.", "Its runs, timed or not, include those on the perfect crystal, and any on an element, but not those behind its hull of competing phases."]}}